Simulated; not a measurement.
{"series": "Core levels after adsorption of chlorinating gases on bare NiSi(010), in the setting Pnma, whose b is the shortest axis", "what_changes": "the gas", "about": "These values are gathered from the members' own records, and the series may have further members that aren't given here. A pair of members is compared in the methods that have both. The methods disagree on it if two put it in opposite orders, each by more than any stated margin, and it's otherwise too close to tell if one is within that margin. Signs are counted likewise. A percentage is null where the mean size is within the margin. Agreement between methods doesn't show that they're right.", "quantities": [{"quantity": "shift of the named atom's line from the free molecule's, in eV", "methods_and_checks": ["Plane-wave PAW DFT in VASP 6.6.1, as the difference of total energies with and without a core hole, corrected on a surface for the hole's periodic images. Each functional takes the same structure, which r²SCAN+rVV10 in our DFT code relaxed, mostly from a learned potential's proposal. Each element's binding energies are tied to one measured line, so the functionals' agreement on their size shows little, and it's their changes between members that test them. The runs have a frozen core, and on our test molecules r²SCAN's 2p shifts of Al, Si, P and S were on average 6 to 7% larger than all-electron PySCF's, by up to 0.6 eV, and some metals' were off by as large a share or more. A small shift whose initial- and final-state parts nearly cancel can be off by a larger one. A member with unlike atoms of an element gives the sort that its note names. Unless the quantity names an element, that atom can be of another element from one member to the next, as the one that binds comes first. Outside metals each face has its own zero, its vacuum level, so a change of binding energy between faces includes that of their potentials, and spectra wouldn't show it as it stands. Members can differ in their site and coverage, and their own records have the known errors."], "members": [{"member": "BCl3", "note": "1s of B in BCl3, bonded to 3 Cl, and to Si of the surface; counted from free BCl3's B bonded to 3 Cl; its sort is unchecked against measurements", "r²SCAN": -3.98, "RPBE": -3.91, "PBEsol": -3.76}, {"member": "SOCl2", "note": "2p3/2 of Cl in SOCl2, bonded to S, and to Ni of the surface; counted from free SOCl2's Cl bonded to S; its sort is unchecked against measurements", "r²SCAN": -3.62, "RPBE": -3.65, "PBEsol": -3.5}], "agreement": {"margin": 0.1, "all methods": {"on_each_member's_sign": {"agree": 2, "disagree": 0}, "on_each_pair's_order": {"agree": 1, "disagree": 0}}, "RPBE against r²SCAN": {"on_each_member's_sign": {"agree": 2, "disagree": 0}, "on_each_pair's_order": {"agree": 1, "disagree": 0}, "mean_difference": 0.02, "mean_absolute_difference_as_percent_of_the_mean_size": 1.3, "mean_absolute_difference_in_changes_between_members_as_percent_of_their_mean_size": 27.8}, "PBEsol against r²SCAN": {"on_each_member's_sign": {"agree": 2, "disagree": 0}, "on_each_pair's_order": {"agree": 1, "disagree": 0}, "mean_difference": 0.17, "mean_absolute_difference_as_percent_of_the_mean_size": 4.5, "mean_absolute_difference_in_changes_between_members_as_percent_of_their_mean_size": 27.8}}}, {"quantity": "Cl 2p3/2 binding energy from the Fermi level, in eV", "methods_and_checks": ["Plane-wave PAW DFT in VASP 6.6.1, as the difference of total energies with and without a core hole, corrected on a surface for the hole's periodic images. Each functional takes the same structure, which r²SCAN+rVV10 in our DFT code relaxed, mostly from a learned potential's proposal. Each element's binding energies are tied to one measured line, so the functionals' agreement on their size shows little, and it's their changes between members that test them. The runs have a frozen core, and on our test molecules r²SCAN's 2p shifts of Al, Si, P and S were on average 6 to 7% larger than all-electron PySCF's, by up to 0.6 eV, and some metals' were off by as large a share or more. A small shift whose initial- and final-state parts nearly cancel can be off by a larger one. A member with unlike atoms of an element gives the sort that its note names. Unless the quantity names an element, that atom can be of another element from one member to the next, as the one that binds comes first. Outside metals each face has its own zero, its vacuum level, so a change of binding energy between faces includes that of their potentials, and spectra wouldn't show it as it stands. Members can differ in their site and coverage, and their own records have the known errors."], "members": [{"member": "BCl3", "note": "2p3/2 of Cl in BCl3, bonded to B, and to Si of the surface; its sort is unchecked against measurements", "r²SCAN": 199.44, "RPBE": 199.44, "PBEsol": 199.46}, {"member": "SOCl2", "note": "2p3/2 of Cl in SOCl2, bonded to S, and to Ni of the surface; its sort is unchecked against measurements", "r²SCAN": 198.09, "RPBE": 198.14, "PBEsol": 198.19}], "agreement": {"margin": 0.1, "all methods": {"on_each_member's_sign": {"agree": 2, "disagree": 0}, "on_each_pair's_order": {"agree": 1, "disagree": 0}}, "RPBE against r²SCAN": {"on_each_member's_sign": {"agree": 2, "disagree": 0}, "on_each_pair's_order": {"agree": 1, "disagree": 0}, "mean_difference": 0.025, "mean_absolute_difference_as_percent_of_the_mean_size": 0.0, "mean_absolute_difference_in_changes_between_members_as_percent_of_their_mean_size": 3.7}, "PBEsol against r²SCAN": {"on_each_member's_sign": {"agree": 2, "disagree": 0}, "on_each_pair's_order": {"agree": 1, "disagree": 0}, "mean_difference": 0.06, "mean_absolute_difference_as_percent_of_the_mean_size": 0.0, "mean_absolute_difference_in_changes_between_members_as_percent_of_their_mean_size": 5.9}}}, {"quantity": "shift from the substrate's own line, of a surface atom that the species has changed, in eV", "methods_and_checks": ["Plane-wave PAW DFT in VASP 6.6.1, as the difference of total energies with and without a core hole, corrected on a surface for the hole's periodic images. Each functional takes the same structure, which r²SCAN+rVV10 in our DFT code relaxed, mostly from a learned potential's proposal. Each element's binding energies are tied to one measured line, so the functionals' agreement on their size shows little, and it's their changes between members that test them. The runs have a frozen core, and on our test molecules r²SCAN's 2p shifts of Al, Si, P and S were on average 6 to 7% larger than all-electron PySCF's, by up to 0.6 eV, and some metals' were off by as large a share or more. A small shift whose initial- and final-state parts nearly cancel can be off by a larger one. A member with unlike atoms of an element gives the sort that its note names. Unless the quantity names an element, that atom can be of another element from one member to the next, as the one that binds comes first. Outside metals each face has its own zero, its vacuum level, so a change of binding energy between faces includes that of their potentials, and spectra wouldn't show it as it stands. Members can differ in their site and coverage, and their own records have the known errors."], "members": [{"member": "BCl3", "note": "2p3/2 of surface Ni bonded to 4 Si, and to Cl of the species; its sort is unchecked against measurements", "r²SCAN": -0.83, "RPBE": -0.82, "PBEsol": -0.8}, {"member": "SOCl2", "note": "2p3/2 of surface Ni bonded to 4 Si, and to Cl of the species; its sort is unchecked against measurements", "r²SCAN": -0.81, "RPBE": -0.79, "PBEsol": -0.78}], "agreement": {"margin": 0.1, "all methods": {"on_each_member's_sign": {"agree": 2, "disagree": 0}, "on_each_pair's_order": {"agree": 0, "disagree": 0, "too_close_to_tell": 1}}, "RPBE against r²SCAN": {"on_each_member's_sign": {"agree": 2, "disagree": 0}, "on_each_pair's_order": {"agree": 0, "disagree": 0, "too_close_to_tell": 1}, "mean_difference": 0.015, "mean_absolute_difference_as_percent_of_the_mean_size": 1.8, "mean_absolute_difference_in_changes_between_members_as_percent_of_their_mean_size": null}, "PBEsol against r²SCAN": {"on_each_member's_sign": {"agree": 2, "disagree": 0}, "on_each_pair's_order": {"agree": 0, "disagree": 0, "too_close_to_tell": 1}, "mean_difference": 0.03, "mean_absolute_difference_as_percent_of_the_mean_size": 3.7, "mean_absolute_difference_in_changes_between_members_as_percent_of_their_mean_size": null}}}]}